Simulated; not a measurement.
{"formula": "ZrMn4B2", "space_group": "Cmmm", "property": "magnetic ground state among collinear orders", "method": {"name": "r²SCAN", "program": "dft", "known_error": "On metals of V to Ni other than oxides and halides in our tests, it told rightly whether a magnet has a net moment or is an antiferromagnet in 82 of 96, made strong magnets' net moments 14% too large on average, and gave moments to 13 of 22 that have no magnetic order. Its competing phases and elements may have used any of our builds. Put on one zero, their energies agreed within 0.13 meV per atom in nine of ten, but about one magnetic run in fifty ended in another state."}, "notes": ["The moments are spins alone, and a site's is that within a sphere whose radius is about 0.4 of its atom's shortest bond.", "A label such as Mn1 counts that element's sites, in the structure's order.", "Plain r²SCAN's moments in the antiferromagnetic metals that we tested were about right where the measured ones are large, but 1 to 2 μB too high where those are about 2 μB or less. Plain r²SCAN also gives moments, small or large, to many metals that have no magnetic order."], "caution": "Some of these results are doubtful; see the notes after them.", "structure": {"cell": {"a": 3.403, "b": 13.27, "c": 3.609}, "sites": [["Zr", "2a", 0, 0, 0], ["Mn", "4i", 0, 0.326, 0], ["Mn", "4j", 0, 0.1761, 0.5], ["B", "4j", 0, 0.4325, 0.5]], "relaxed_in": "r²SCAN", "starting_structure": "a calculated one from the Alexandria database"}, "values": {"magnetic_order": "antiferromagnetic", "kind_of_order_is_decided_in_this_method": true, "net_moment_μB_per_formula_unit": 0.0, "site_moments_μB": {"Mn1": [2.95, -2.95], "Mn2": [2.37, -2.37]}, "list_of_orders": [{"order": "the ground state's order (spins opposed in all of the Mn1–Mn2 pairs at 2.48 Å, none of the Mn2–Mn2 pairs at 2.60 Å and all of the Mn1–Mn1 pairs at 4.62 Å)", "energy_meV_per_magnetic_atom": -245}, {"order": "spins opposed in all of the Mn1–Mn2 pairs at 2.48 Å, all of the Mn2–Mn2 pairs at 2.60 Å and all of the Mn1–Mn1 pairs at 4.62 Å", "energy_meV_per_magnetic_atom": -175}, {"order": "spins opposed in all of the Mn1–Mn2 pairs at 2.48 Å, none of the Mn2–Mn2 pairs at 2.60 Å and none of the Mn1–Mn1 pairs at 4.62 Å", "energy_meV_per_magnetic_atom": -174}, {"order": "parallel spins", "energy_meV_per_magnetic_atom": 0}]}, "ground_state": {"method": "r²SCAN", "program": "dft", "energy_above_hull_meV_per_atom": 103}, "notes_on_the_results": {"notes": ["By their coarse meshes of k-points, the list's energies can be several meV off.", "Spins are opposed in all of the Mn1–Mn2 pairs at 2.48 Å and in none of the Mn2–Mn2 pairs at 2.60 Å.", "This is the lowest state found from 40 collinear starts. The list's distances and energies, per Mn, are from rougher runs with fewer k-points, on one structure close to the final one. With the two compared states relaxed and with the full k-points, this state lies 210 meV per Mn below parallel spins. The list leaves out further states, from −128 up."]}}